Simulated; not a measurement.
{"series": "Hf adatoms on faces of Ru", "what_changes": "the face", "about": "These values are gathered from the members' own records, and the series may have further members that aren't given here. A pair of members is compared in the methods that have both. The methods disagree on it if two put it in opposite orders, each by more than any stated margin, and it's otherwise too close to tell if one is within that margin. Signs are counted likewise. A percentage is null where the mean size is within the margin. Agreement between methods doesn't show that they're right.", "quantities": [{"quantity": "barrier for hopping, in the easiest direction, in eV", "methods_and_checks": ["Plane-wave PAW in the DFT code. Sites and paths were searched on a learned potential that was corrected to each member's first method, and were converged in every semilocal one, while any hybrid's values are single points. A barrier for hopping is the highest saddle on the lowest route that was found from the adatom's lowest site to a copy of it, less that site's energy. On flat faces, mostly of metals, r²SCAN+rVV10's barriers have a median error of 26% against 87 measurements, which misses our mark of 20%."], "members": [{"member": "Ru(0001)", "note": "Its own record lists a doubt.", "r²SCAN+rVV10": 0.402, "PBEsol": 0.386, "RPBE": 0.363}, {"member": "Ru(10-10)", "note": "Its own record lists a doubt.", "PBEsol": 0.073, "r²SCAN+rVV10": 0.1, "RPBE": 0.073}], "agreement": {"margin": 0.02, "all methods": {"on_each_member's_sign": {"agree": 2, "disagree": 0}, "on_each_pair's_order": {"agree": 1, "disagree": 0}}, "PBEsol against r²SCAN+rVV10": {"on_each_member's_sign": {"agree": 2, "disagree": 0}, "on_each_pair's_order": {"agree": 1, "disagree": 0}, "mean_difference": -0.0215, "mean_absolute_difference_as_percent_of_the_mean_size": 8.6, "mean_absolute_difference_in_changes_between_members_as_percent_of_their_mean_size": 3.6}, "RPBE against r²SCAN+rVV10": {"on_each_member's_sign": {"agree": 2, "disagree": 0}, "on_each_pair's_order": {"agree": 1, "disagree": 0}, "mean_difference": -0.033, "mean_absolute_difference_as_percent_of_the_mean_size": 13.1, "mean_absolute_difference_in_changes_between_members_as_percent_of_their_mean_size": 4.0}}}, {"quantity": "adsorption energy, in eV", "methods_and_checks": ["Plane-wave PAW in the DFT code. Sites and paths were searched on a learned potential that was corrected to each member's first method, and were converged in every semilocal one, while any hybrid's values are single points. An adsorption energy is from the clean slab and the free atom, and is negative where the atom binds. Against 26 measured adsorption energies of metal atoms, nearly all on metals, r²SCAN+rVV10's median error is 26% (0.53 eV; always guessing the measured median gives 15%), and it binds too strongly in 21. That misses our mark of 10%."], "members": [{"member": "Ru(0001)", "note": "Its own record lists a doubt.", "r²SCAN+rVV10": -7.511, "PBEsol": -7.851, "RPBE": -6.571}, {"member": "Ru(10-10)", "note": "Its own record lists a doubt.", "PBEsol": -8.149, "r²SCAN+rVV10": -7.789, "RPBE": -6.812}], "agreement": {"margin": 0.02, "all methods": {"on_each_member's_sign": {"agree": 2, "disagree": 0}, "on_each_pair's_order": {"agree": 1, "disagree": 0}}, "PBEsol against r²SCAN+rVV10": {"on_each_member's_sign": {"agree": 2, "disagree": 0}, "on_each_pair's_order": {"agree": 1, "disagree": 0}, "mean_difference": -0.35, "mean_absolute_difference_as_percent_of_the_mean_size": 4.6, "mean_absolute_difference_in_changes_between_members_as_percent_of_their_mean_size": 7.2}, "RPBE against r²SCAN+rVV10": {"on_each_member's_sign": {"agree": 2, "disagree": 0}, "on_each_pair's_order": {"agree": 1, "disagree": 0}, "mean_difference": 0.958, "mean_absolute_difference_as_percent_of_the_mean_size": 12.5, "mean_absolute_difference_in_changes_between_members_as_percent_of_their_mean_size": 13.3}}}]}